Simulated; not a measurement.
{"formula": "Na2Te", "space_group": "Fm-3m", "property": "surface energy and band edges", "of": {"face": "(1 1 1)", "termination": "Na, with Te at 1.04 Å beneath it as cut"}, "method": {"name": "r²SCAN+rVV10 on a slab, with HSE06 for the band edges that are marked so", "program": "dft", "known_error": "In our tests on ten faces, ionisation energies were on average 0.4 eV off in HSE06 and 0.8 in r²SCAN, and up to 1.1 and 1.7 too low (MgO), and seven faces' affinities 0.3 and 0.4 eV off on average, and up to 0.9 and 1.2; the surface energy is untested."}, "notes": ["The cut breaks 8.8 Na–Te (3.13 Å) bonds per nm², for the two new faces together.", "The slab is bare and stoichiometric. A learned potential (PET-OMat) chose its cut and starting positions, from which r²SCAN+rVV10 relaxed it, with its middle held. A reconstruction may have been missed.", "The remaining notes are on the crystal's structure and ground state.", "The gap in r²SCAN+rVV10 is typically 20 to 30% too narrow, by our tests.", "With spin–orbit coupling a gap in r²SCAN+rVV10 is usually too narrow, so it needn't be nearer the real one than the gap without."], "caution": "The crystal's structure or ground state is in some doubt; see the notes after the results.", "structure": {"cell": {"a": 7.24}, "sites": [["Na", "8c", 0.25, 0.25, 0.25], ["Te", "4a", 0, 0, 0]], "relaxed_in": "r²SCAN+rVV10", "starting_structure": "a measured one from the Crystallography Open Database", "slab": {"atoms": 18, "thickness_A": 25.1, "surface_cell": {"a": 5.12, "b": 5.12, "gamma": 120.0}}}, "values": {"surface_energy_J_per_m2": 0.27, "ionisation_energy_eV": 4.28, "electron_affinity_eV": 1.65, "ionisation_energy_hse06_eV": 4.53, "electron_affinity_hse06_eV": 1.6, "gap_at_face_eV": 2.64, "tensile_surface_stress_averaged_over_directions_N_per_m": 0.3, "outer_atoms_move_out_from_slab_middle_A": {"Na": -0.13}}, "ground_state": {"method": "r²SCAN+rVV10", "program": "dft", "energy_above_hull_meV_per_atom": 0, "magnetic_order": "none"}, "notes_on_the_results": {"notes": ["The values leave out spin–orbit coupling, which takes the crystal's gap from 2.64 to 2.40 eV, and can move both band edges.", "The remaining notes are on the crystal's structure and ground state.", "Learned potentials relaxed some other structures of this formula and put them higher, and DFT didn't calculate them, so one may still be lower."]}, "run_times": {"this_property": ["The learned potential PET-OMat, first guess at the structure, which DFT may not use (3 atoms): 8 s on 4 vCPUs (AMD EPYC).", "The learned potential PET-OMat, screening and relaxations of candidate slabs, 3 runs (at most 128 atoms): from 24 s (1 face) to 2.1 min (8 faces) on 16 vCPUs, summing to 2.9 min.", "r²SCAN+rVV10 relaxation in a fixed cell (12 atoms, 16 k-points, cell with vacuum, 4 steps): 9 s on 4 vCPUs (Intel Xeon).", "r²SCAN+rVV10 relaxation in a fixed cell, 7 runs (cell with vacuum): from 9 s (18 atoms, 12 k-points, 4 steps) to 54 s (39 atoms, 8 k-points, 4 steps) on 16 vCPUs, summing to 3.1 min.", "r²SCAN+rVV10 single point, 11 runs: from 5 s (3 atoms, 96 k-points) to 41 s (36 atoms, 3 k-points, cell with vacuum) on 4 vCPUs (Intel Xeon), summing to 2.7 min.", "r²SCAN+rVV10 single point, 5 runs (cell with vacuum): from 11 s (27 atoms, 8 k-points) to 52 s (48 atoms, 8 k-points) on 16 vCPUs, summing to 2.2 min.", "r²SCAN+rVV10 single point with band energies, 4 runs (cell with vacuum): from 17 s (18 atoms, 16 k-points, bands at 12 k-points) to 2.1 min (48 atoms, 8 k-points, bands at 18 k-points) on 16 vCPUs (Intel Xeon), summing to 4.3 min.", "r²SCAN+rVV10 single point with band energies, 2 runs (3 atoms, bands at 1 k-point): 3 s (4×4×4 k-mesh) and 4 s (5×5×5 k-mesh) on 4 vCPUs (Intel Xeon).", "HSE06 single point with band energies (3 atoms, 5×5×5 k-mesh, bands at 1 k-point): 7 s on 16 vCPUs (Intel Xeon).", "HSE06 single point, 4 runs (cell with vacuum): from 19 s (12 atoms, 9 k-points) to 48 s (27 atoms, 9 k-points) on 16 vCPUs, summing to 2.4 min.", "Together these used 4.2 vCPU-hours.", "These runs were for 4 cuts of its faces together."]}}